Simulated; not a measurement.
{"material": "amorphous Hf₀.₆Sc₀.₄O₁.₈ on 4H-SiC", "family": "amorphous insulators on GaN and silicon carbide", "design": {"channel": "4H-SiC", "host": "Hf", "guest": "Sc", "share": 0.4, "nitrogen": 0}, "what": "one cell of amorphous Hf₀.₆Sc₀.₄O₁.₈", "formula": "Hf21Sc14O63", "method": "Quenched from the melt with the learned potential PET-MAD, which also gave the vibrations, and relaxed with its cell in r²SCAN (our DFT code). The gap with vibrations is from one snapshot, so its difference from the gap at rest is noisy. A gap is at Γ. It passes over one filled level for every 20 anions, and up to as many empty ones that are spread over fewer than ten atoms. The optical permittivity is from r²SCAN in VASP.", "check_against_measurements": {"summary": "Barriers for holes were compared with 18 photoemission values from three groups, mostly of simple oxides on GaN. A change of insulator within one group's values was 0.63 eV off, against 1.03 eV for predicting no change, but among the metal oxides alone it was hardly better than predicting no change. Barriers for electrons failed the same check (1.6 eV off, no better than no change), and oxynitrides, the interface's own dipole and the other properties are unchecked.", "properties": {"barrier for holes": {"bar": "missed, with an error in a change of 0.63 eV, where 0.5 was allowed and predicting no change gives 1.03", "least_change_taken_as_resolved": "0.65 eV"}}, "failed": {"barrier for electrons": "an error in a change of 1.63 eV, against a bar of 0.50 and 1.60 for predicting no change"}}, "known_limit": "Against 12 measured cases on GaN and SiC, ten of this method's conduction edges were within about 0.8 eV, as often high as low. MgO's was about 3 eV too low, and that of an oxide of Al and Ti 1.5 eV too high. So a change in the barrier for electrons between insulators was no better than predicting none.", "caveats": ["By our own rule, a cell is partly crystallised if its cations' strongest Bragg peak is over half a perfect crystal's. Glassy ones have 0.15 to 0.4 of it, and some lie between.", "The hybrid's gaps of these glasses can miss those of real films by about 2 eV either way. Silica's is 9.9 eV against a measured 8.9 (Afanas'ev and Stesmans, 2000), and MgO's barriers on GaN are 2.3 eV for holes and 0.1 for electrons, against a measured 1.2 and 2.8 (Supardan and colleagues, 2019)."], "quench_ps": 14.4, "partly_crystallised": false, "density_g_cm3": 7.132, "optical_permittivity_zz": 4.171, "gap_ev": {"r2scan": 4.487, "hse06": 5.639, "dielectric_dependent_pbe0": 6.298, "dielectric_dependent_pbe0_with_vibrations": 6.001}, "cations": {"Hf": {"anions_around": 6.143, "median_bond_angstrom": 2.092}, "Sc": {"anions_around": 6.0, "median_bond_angstrom": 2.116}}, "largest_force_left_ev_angstrom": 0.021, "structure_from_learned_potential": {"lattice_angstrom": [[10.79, 0.0, 0.0], [0.0, 10.79, 0.0], [0.0, 0.0, 10.79]], "sites_fractional": [["O", 0.0832, 0.1289, 0.9461], ["Hf", 0.3942, 0.8669, 0.2491], ["Hf", 0.4205, 0.3486, 0.8135], ["O", 0.5394, 0.3907, 0.9728], ["Hf", 0.8499, 0.8791, 0.4886], ["Hf", 0.614, 0.6493, 0.1764], ["O", 0.053, 0.4088, 0.8871], ["O", 0.8039, 0.3052, 0.3489], ["Sc", 0.6305, 0.3866, 0.5733], ["O", 0.2225, 0.61, 0.9631], ["O", 0.4041, 0.0226, 0.127], ["O", 0.4593, 0.5417, 0.8033], ["O", 0.4805, 0.5212, 0.505], ["O", 0.508, 0.8773, 0.8741], ["Sc", 0.3874, 0.7175, 0.9244], ["Sc", 0.6346, 0.544, 0.8703], ["O", 0.3027, 0.0436, 0.7735], ["O", 0.7117, 0.7049, 0.8104], ["O", 0.5121, 0.7443, 0.6249], ["Hf", 0.6157, 0.0571, 0.4408], ["O", 0.6639, 0.8638, 0.4606], ["Hf", 0.3604, 0.0616, 0.5969], ["O", 0.7921, 0.4288, 0.8876], ["O", 0.9233, 0.051, 0.1249], ["O", 0.7233, 0.3013, 0.1082], ["O", 0.3675, 0.2484, 0.6572], ["O", 0.244, 0.6303, 0.5264], ["O", 0.8051, 0.8656, 0.6675], ["O", 0.0005, 0.1604, 0.3286], ["Hf", 0.1888, 0.6831, 0.1303], ["O", 0.208, 0.2656, 0.183], ["Hf", 0.3187, 0.1439, 0.2751], ["O", 0.7161, 0.0802, 0.9991], ["Hf", 0.4045, 0.0135, 0.9362], ["O", 0.2173, 0.9836, 0.2567], ["O", 0.0382, 0.5668, 0.1508], ["O", 0.5392, 0.0202, 0.6178], ["Sc", 0.1051, 0.4208, 0.2622], ["Hf", 0.0329, 0.9723, 0.2635], ["O", 0.0467, 0.2535, 0.6053], ["O", 0.0017, 0.9362, 0.8179], ["Sc", 0.8675, 0.2213, 0.1959], ["Hf", 0.1326, 0.2857, 0.0053], ["O", 0.9656, 0.5039, 0.3588], ["Sc", 0.4089, 0.4023, 0.1121], ["Sc", 0.6149, 0.8569, 0.7217], ["O", 0.7954, 0.6152, 0.1143], ["Hf", 0.6037, 0.6775, 0.474], ["O", 0.266, 0.88, 0.9422], ["O", 0.8303, 0.8764, 0.9755], ["Sc", 0.8925, 0.5332, 0.5257], ["Sc", 0.9155, 0.4997, 0.0123], ["O", 0.2433, 0.7476, 0.3243], ["O", 0.2573, 0.4506, 0.712], ["O", 0.4998, 0.1733, 0.8866], ["O", 0.8505, 0.8738, 0.2828], ["Sc", 0.338, 0.574, 0.3732], ["Hf", 0.1381, 0.7791, 0.51], ["O", 0.8413, 0.1948, 0.8324], ["Sc", 0.1841, 0.8911, 0.7789], ["O", 0.2767, 0.714, 0.7639], ["O", 0.5874, 0.2429, 0.4554], ["Sc", 0.3818, 0.6094, 0.6513], ["O", 0.0445, 0.7968, 0.1834], ["Hf", 0.1279, 0.5849, 0.7913], ["O", 0.3046, 0.3344, 0.9602], ["Hf", 0.905, 0.2156, 0.4797], ["Hf", 0.2144, 0.3239, 0.5701], ["O", 0.5922, 0.8439, 0.1749], ["Hf", 0.9128, 0.0516, 0.9299], ["Hf", 0.6732, 0.2539, 0.9302], ["Hf", 0.7352, 0.9543, 0.1391], ["O", 0.0294, 0.9352, 0.4475], ["O", 0.9858, 0.341, 0.1161], ["O", 0.8028, 0.0669, 0.5047], ["O", 0.821, 0.3485, 0.5896], ["Hf", 0.9109, 0.6682, 0.2608], ["O", 0.3634, 0.7511, 0.1116], ["O", 0.7138, 0.5605, 0.57], ["Sc", 0.6253, 0.3113, 0.2708], ["O", 0.5438, 0.4816, 0.2295], ["O", 0.6042, 0.3511, 0.7477], ["O", 0.5476, 0.636, 0.0069], ["O", 0.219, 0.4155, 0.4142], ["Hf", 0.8838, 0.7809, 0.8231], ["O", 0.7336, 0.6484, 0.3369], ["O", 0.9495, 0.7145, 0.4605], ["O", 0.4551, 0.2572, 0.2172], ["O", 0.2456, 0.9096, 0.5836], ["O", 0.2705, 0.1693, 0.4598], ["O", 0.9772, 0.6402, 0.8988], ["O", 0.44, 0.0101, 0.3819], ["Sc", 0.9209, 0.3507, 0.7546], ["O", 0.6902, 0.0889, 0.2643], ["O", 0.0013, 0.5042, 0.6679], ["O", 0.2697, 0.5196, 0.202], ["O", 0.061, 0.7479, 0.6873], ["O", 0.4823, 0.7047, 0.3307]]}, "structure_after_r2scan": {"lattice_angstrom": [[10.737, 0.054, 0.134], [0.054, 10.771, 0.048], [0.134, 0.048, 10.844]], "sites_fractional": [["O", 0.0854, 0.1299, 0.9461], ["Hf", 0.3919, 0.867, 0.2469], ["Hf", 0.4206, 0.3468, 0.8127], ["O", 0.5373, 0.3896, 0.9723], ["Hf", 0.85, 0.8805, 0.4916], ["Hf", 0.6113, 0.6499, 0.1738], ["O", 0.0522, 0.4082, 0.8873], ["O", 0.8011, 0.3055, 0.3507], ["Sc", 0.633, 0.3865, 0.5713], ["O", 0.2238, 0.6082, 0.9629], ["O", 0.4023, 0.0231, 0.1236], ["O", 0.4578, 0.5421, 0.8053], ["O", 0.4823, 0.519, 0.5043], ["O", 0.5076, 0.8756, 0.8718], ["Sc", 0.3901, 0.7138, 0.923], ["Sc", 0.6355, 0.5428, 0.8638], ["O", 0.3022, 0.04, 0.7742], ["O", 0.7152, 0.7046, 0.8065], ["O", 0.5119, 0.7423, 0.6265], ["Hf", 0.6151, 0.0584, 0.4385], ["O", 0.6655, 0.8623, 0.4651], ["Hf", 0.3582, 0.0609, 0.5974], ["O", 0.7925, 0.4289, 0.8879], ["O", 0.9258, 0.0497, 0.1249], ["O", 0.7235, 0.307, 0.1096], ["O", 0.3652, 0.2457, 0.66], ["O", 0.2463, 0.6301, 0.5283], ["O", 0.8067, 0.8733, 0.6706], ["O", 0.0011, 0.1612, 0.3257], ["Hf", 0.1894, 0.6824, 0.1277], ["O", 0.2117, 0.2679, 0.1816], ["Hf", 0.3194, 0.1438, 0.2758], ["O", 0.7188, 0.084, 0.0057], ["Hf", 0.4022, 0.0113, 0.9345], ["O", 0.218, 0.9842, 0.2578], ["O", 0.037, 0.567, 0.1502], ["O", 0.5369, 0.0187, 0.6151], ["Sc", 0.1048, 0.4211, 0.2624], ["Hf", 0.0333, 0.9714, 0.263], ["O", 0.048, 0.2525, 0.6026], ["O", 0.0028, 0.9378, 0.8169], ["Sc", 0.8634, 0.2193, 0.1975], ["Hf", 0.1313, 0.2858, 0.0062], ["O", 0.9642, 0.504, 0.3603], ["Sc", 0.4042, 0.3992, 0.1118], ["Sc", 0.6152, 0.8569, 0.7167], ["O", 0.7961, 0.6189, 0.1154], ["Hf", 0.6021, 0.678, 0.4721], ["O", 0.264, 0.8763, 0.945], ["O", 0.8303, 0.8775, 0.976], ["Sc", 0.8944, 0.535, 0.5294], ["Sc", 0.9128, 0.4989, 0.0154], ["O", 0.24, 0.7473, 0.3262], ["O", 0.2588, 0.4502, 0.7122], ["O", 0.5003, 0.1715, 0.8865], ["O", 0.8503, 0.8734, 0.285], ["Sc", 0.3384, 0.5729, 0.3723], ["Hf", 0.1395, 0.7793, 0.5091], ["O", 0.8419, 0.1946, 0.8327], ["Sc", 0.185, 0.8885, 0.7796], ["O", 0.2766, 0.7138, 0.7647], ["O", 0.5842, 0.2427, 0.4556], ["Sc", 0.3824, 0.6078, 0.6516], ["O", 0.0458, 0.7975, 0.1831], ["Hf", 0.1273, 0.5837, 0.7924], ["O", 0.3034, 0.3351, 0.9595], ["Hf", 0.9061, 0.2165, 0.4782], ["Hf", 0.2153, 0.3255, 0.5709], ["O", 0.5921, 0.8445, 0.1739], ["Hf", 0.9151, 0.0527, 0.9306], ["Hf", 0.6723, 0.2541, 0.9333], ["Hf", 0.7377, 0.9526, 0.1408], ["O", 0.0299, 0.9353, 0.4464], ["O", 0.9849, 0.3414, 0.1184], ["O", 0.8024, 0.0687, 0.5013], ["O", 0.8238, 0.3505, 0.5898], ["Hf", 0.9094, 0.6689, 0.2617], ["O", 0.367, 0.7473, 0.1124], ["O", 0.7133, 0.5624, 0.5696], ["Sc", 0.622, 0.3163, 0.2716], ["O", 0.5343, 0.4839, 0.2282], ["O", 0.6059, 0.3529, 0.7464], ["O", 0.5539, 0.6365, 0.0033], ["O", 0.2178, 0.4161, 0.4144], ["Hf", 0.8845, 0.7825, 0.8231], ["O", 0.7303, 0.6465, 0.3338], ["O", 0.9484, 0.7146, 0.4629], ["O", 0.4573, 0.2551, 0.2168], ["O", 0.2441, 0.9093, 0.5833], ["O", 0.2737, 0.1713, 0.4604], ["O", 0.9758, 0.6403, 0.901], ["O", 0.4427, 0.0087, 0.3766], ["Sc", 0.9215, 0.3506, 0.7554], ["O", 0.694, 0.09, 0.2637], ["O", 0.0042, 0.5033, 0.669], ["O", 0.2684, 0.5205, 0.2028], ["O", 0.0594, 0.7463, 0.6888], ["O", 0.4805, 0.7068, 0.3324]]}, "run_times": ["r²SCAN and HSE06 on the channel's crystal in our DFT code (8 atoms): 8 s on 16 vCPUs (Intel Xeon).", "melt, quench and vibrations of the glass with PET-MAD, 6 runs (98 atoms): 1,134 to 1,281 s each on 4 vCPUs (Intel Xeon).", "r²SCAN relaxation of the glass in our DFT code, 6 runs (98 atoms): 154 to 332 s each on 16 vCPUs (AMD EPYC, Intel Xeon).", "levels of the glass in our DFT code, once with HSE06 and twice with dielectric-dependent PBE0, 6 runs (98 atoms): 350 to 711 s each on 16 vCPUs (AMD EPYC, Intel Xeon).", "melt and quench of the insulator on the channel with PET-MAD, 10 runs (278 atoms): 705 to 1,762 s each on 16 vCPUs (AMD EPYC, Intel Xeon).", "r²SCAN relaxation of the stack in our DFT code, 10 runs (374 atoms): 239 to 683 s each on 16 vCPUs (Intel Xeon)."]}